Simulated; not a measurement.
{"formula": "Sc3PdCu2Al3", "space_group": "P-62m", "property": "plasma frequency and Fermi velocity", "method": {"name": "r²SCAN", "program": "The DFT code and BoltzTraP2 26.3.1", "known_error": "In our tests on 28 metals, its plasma frequencies missed the measured ones by 13% in the median and were mostly too high, most of all in the magnets Fe and FeSn, at 1.7 and 2.6 times the measured."}, "notes": ["BoltzTraP2 interpolated the bands from 294 irreducible k-points. The sums over the Fermi surface are at 300 K, without spin–orbit coupling. The plasma frequency is Drude's, unscreened. All electrons are taken to have one mean free path λ, which isn't calculated. Correlations that make electrons heavier are left out."], "structure": {"cell": {"a": 7.013, "c": 3.579}, "sites": [["Sc", "3f", 0.4116, 0, 0], ["Pd", "1a", 0, 0, 0], ["Cu", "2d", "1/3", "2/3", 0.5], ["Al", "3g", 0.7403, 0, 0.5]], "relaxed_in": "r²SCAN", "starting_structure": "a calculated one from the Open Quantum Materials Database"}, "values": {"plasma_frequency_eV": 3.98, "rms_fermi_velocity_1e5_m_per_s": 4.58, "resistivity_times_mean_free_path_1e-16_ohm_m2": 15.0, "lowest_plasma_frequency_eV": 2.99, "highest_plasma_frequency_eV": 5.44, "resistivity_times_mean_free_path_along_best_axis_1e-16_ohm_m2": 7.84, "resistivity_times_mean_free_path_along_worst_axis_1e-16_ohm_m2": 27.7}, "ground_state": {"method": "r²SCAN", "program": "dft", "energy_above_hull_meV_per_atom": 15, "magnetic_order": "none"}, "notes_on_the_results": {"notes": ["The plasma frequency is 2.99 eV in the ab plane and 5.44 along c, with a root mean square of 3.98. On their own k-mesh, these sums have 0.49 states per eV and atom at the Fermi level.", "The resistivity times λ is 27.7 × 10⁻¹⁶ Ω m² in the ab plane and 7.84 along c, with a harmonic mean of 15.0."]}, "run_times": {"this_property": ["r²SCAN single point with band energies (9 atoms, 396 k-points, bands at 56 k-points): 18 s on 4 vCPUs (AMD EPYC).", "r²SCAN single point with band energies, 4 runs (9 atoms, 396 k-points): from 11 s (bands at 140 k-points) to 17 s (bands at 320 k-points) on 16 vCPUs (AMD EPYC), summing to 55 s.", "BoltzTraP2, band interpolation and Boltzmann transport, 3 runs (9 atoms, 6 bands): from 6 s (56 irreducible k-points) to 7 s (140 irreducible k-points) on 4 vCPUs (AMD EPYC), summing to 19 s.", "Together these used 17 vCPU-minutes."]}}